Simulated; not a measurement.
{"formula": "CsTcO4", "space_group": "Pnma", "property": "phonon spectrum", "method": {"name": "harmonic phonons by finite displacements in r²SCAN", "program": "The DFT code for the forces and phonopy 4.13 for the interpolation, with our own scripts for the force constants and sums", "known_error": "In our tests of r²SCAN on insulators without moments, the highest optical frequency at Γ, without any longitudinal shift, was typically 1.3% from the measured one (91 crystals) and the entropy at 298 K 1.2% (62), with nine in ten within about 6 and 4%, but one soft polar mode was 30% too low."}, "notes": ["The force constants are from frozen waves at 8 distinct wavevectors, on a superlattice that is at least 11 Å across.", "The LO–TO splitting is from Born charges and ε∞ found by perturbation theory with r²SCAN.", "The optical frequencies at Γ are without the shift of the longitudinal modes.", "The sums over the modes are given whether or not the crystal survives to each temperature, and leave out anharmonicity and thermal expansion.", "An instability between the calculated wavevectors could be missed, as could a weak one to a uniform strain.", "The Debye temperature is that of a Debye spectrum with the same mean frequency, and can lie far from the usual one, which rests on the sound waves.", "Wavevectors q are in the reciprocal axes of the conventional cell.", "The remaining notes are on the crystal's structure and ground state.", "The gap in r²SCAN is typically 20 to 30% too narrow, by our tests."], "caution": "Some of these results are doubtful; see the notes after them.", "structure": {"cell": {"a": 5.681, "b": 5.984, "c": 14.335}, "sites": [["Cs", "4c", 0.0286, 0.25, 0.1276], ["Tc", "4c", 0.4523, 0.25, 0.8812], ["O", "4c", 0.1289, 0.25, 0.522], ["O", "4c", 0.1616, 0.25, 0.9145], ["O", "8d", 0.0079, 0.0159, 0.684]], "relaxed_in": "r²SCAN", "starting_structure": "a calculated one from the Materials Project"}, "values": {"has_imaginary_modes": null, "highest_frequency_cm-1": 969, "optical_frequencies_at_gamma_cm-1": [23, 25, 27, 28, 31, 35, 40, 44, 48, 48, 50, 52, 53, 59, 59, 63, 66, 68, 77, 78, 80, 80, 82, 85, 87, 92, 93, 93, 94, 101, 101, 104, 106, 326, 328, 328, 329, 330, 332, 332, 336, 340, 342, 346, 349, 350, 352, 357, 360, 360, 361, 361, 361, 907, 907, 908, 908, 910, 910, 923, 924, 924, 938, 945, 952, 952, 953, 954, 961], "highest_longitudinal_frequency_at_gamma_cm-1": 968, "frequencies_at_zone_boundary_cm-1": {"q = (0, 0, 1/2)": [14, 14, 17, 17, 28, 28, 30, 30, 35, 35, 46, 46, 48, 48, 53, 53, 58, 58, 69, 69, 70, 70, 77, 77, 85, 85, 87, 87, 93, 93, 98, 98, 103, 103, 105, 105, 327, 327, 328, 328, 331, 331, 334, 334, 341, 341, 349, 349, 353, 353, 357, 357, 360, 360, 362, 362, 907, 907, 907, 907, 910, 910, 924, 924, 941, 941, 952, 952, 953, 953, 965, 965], "q = (1/2, 0, 0)": [26, 26, 28, 28, 37, 37, 39, 39, 46, 46, 50, 50, 54, 54, 59, 59, 63, 63, 75, 75, 77, 77, 78, 78, 82, 82, 83, 83, 95, 95, 97, 97, 98, 98, 98, 98, 326, 326, 328, 328, 331, 331, 332, 332, 341, 341, 341, 341, 350, 350, 359, 359, 359, 359, 362, 362, 915, 915, 916, 916, 920, 920, 928, 928, 933, 933, 946, 946, 952, 952, 959, 959], "q = (1/2, 0, 1/2)": [26, 26, 28, 28, 34, 34, 39, 39, 48, 48, 48, 48, 51, 51, 61, 61, 70, 70, 73, 73, 75, 75, 77, 77, 81, 81, 83, 83, 97, 97, 97, 97, 97, 97, 98, 98, 326, 326, 329, 329, 331, 331, 332, 332, 341, 341, 341, 341, 350, 350, 359, 359, 360, 360, 361, 361, 915, 915, 916, 916, 923, 923, 923, 923, 934, 934, 946, 946, 952, 952, 960, 960], "q = (0, 1/2, 0)": [28, 28, 30, 30, 40, 40, 41, 41, 47, 47, 49, 49, 59, 59, 60, 60, 63, 63, 68, 68, 76, 76, 79, 79, 86, 86, 88, 88, 97, 97, 101, 101, 104, 104, 111, 111, 326, 326, 327, 327, 329, 329, 331, 331, 344, 344, 346, 346, 355, 355, 356, 356, 357, 357, 360, 360, 906, 906, 907, 907, 916, 916, 926, 926, 933, 933, 952, 952, 952, 952, 969, 969], "q = (0, 1/2, 1/2)": [29, 29, 30, 30, 34, 34, 41, 41, 45, 45, 52, 52, 60, 60, 62, 62, 66, 66, 67, 67, 76, 76, 80, 80, 85, 85, 88, 88, 96, 96, 100, 100, 106, 106, 111, 111, 326, 326, 327, 327, 328, 328, 333, 333, 343, 343, 348, 348, 355, 355, 356, 356, 358, 358, 359, 359, 906, 906, 908, 908, 919, 919, 920, 920, 935, 935, 952, 952, 952, 952, 969, 969], "q = (1/2, 1/2, 0)": [31, 31, 31, 31, 41, 41, 41, 41, 50, 50, 50, 50, 60, 60, 60, 60, 69, 69, 69, 69, 78, 78, 78, 78, 85, 85, 85, 85, 95, 95, 95, 95, 105, 105, 105, 105, 326, 326, 326, 326, 333, 333, 333, 333, 342, 342, 342, 342, 354, 354, 354, 354, 359, 359, 359, 359, 913, 913, 913, 913, 929, 929, 929, 929, 941, 941, 941, 941, 952, 952, 952, 952], "q = (1/2, 1/2, 1/2)": [32, 32, 32, 32, 41, 41, 41, 41, 50, 50, 50, 50, 59, 59, 59, 59, 70, 70, 70, 70, 78, 78, 78, 78, 84, 84, 84, 84, 95, 95, 95, 95, 105, 105, 105, 105, 326, 326, 326, 326, 332, 332, 332, 332, 343, 343, 343, 343, 354, 354, 354, 354, 359, 359, 359, 359, 914, 914, 914, 914, 928, 928, 928, 928, 941, 941, 941, 941, 952, 952, 952, 952]}, "dispersion_cm-1": {"(ζ, 0, 0)": {"ζ = 0": [0, 0, 0, 23, 25, 27, 28, 35, 40, 40, 44, 48, 48, 50, 52, 53, 59, 60, 63, 66, 68, 77, 78, 80, 80, 85, 87, 92, 93, 93, 93, 101, 101, 101, 104, 106, 326, 328, 328, 329, 330, 332, 332, 336, 340, 342, 346, 350, 352, 353, 357, 360, 360, 361, 361, 361, 907, 907, 908, 910, 910, 923, 924, 924, 938, 945, 945, 952, 953, 954, 956, 966], "ζ = 1/4*": [16, 18, 22, 30, 31, 31, 34, 37, 39, 41, 44, 46, 49, 51, 56, 57, 64, 66, 67, 72, 73, 75, 76, 81, 81, 83, 85, 87, 92, 93, 95, 99, 100, 102, 102, 103, 326, 328, 328, 329, 329, 332, 332, 334, 340, 342, 343, 346, 351, 352, 358, 359, 359, 360, 361, 362, 909, 910, 912, 916, 917, 921, 922, 928, 934, 944, 947, 948, 952, 952, 957, 961], "ζ = 1/2": [26, 26, 28, 28, 37, 37, 39, 39, 46, 46, 50, 50, 54, 54, 59, 59, 63, 63, 75, 75, 77, 77, 78, 78, 82, 82, 83, 83, 95, 95, 97, 97, 98, 98, 98, 98, 326, 326, 328, 328, 331, 331, 332, 332, 341, 341, 341, 341, 350, 350, 359, 359, 359, 359, 362, 362, 915, 915, 916, 916, 920, 920, 928, 928, 933, 933, 946, 946, 952, 952, 959, 959]}, "(0, ζ, 0)": {"ζ = 0": [0, 0, 0, 23, 25, 27, 28, 31, 35, 40, 44, 48, 50, 52, 53, 58, 59, 59, 63, 66, 68, 78, 78, 80, 80, 82, 85, 87, 93, 93, 94, 101, 101, 104, 106, 109, 326, 328, 328, 329, 330, 332, 332, 336, 342, 345, 346, 349, 350, 352, 357, 360, 360, 361, 361, 361, 907, 907, 908, 908, 910, 910, 924, 924, 938, 945, 952, 952, 953, 954, 961, 968], "ζ = 1/4*": [16, 19, 22, 28, 28, 32, 39, 41, 43, 45, 48, 51, 55, 57, 60, 60, 60, 61, 62, 69, 71, 73, 78, 79, 81, 87, 88, 91, 92, 94, 100, 100, 100, 105, 108, 109, 325, 327, 328, 329, 330, 331, 332, 332, 344, 345, 346, 348, 351, 354, 356, 358, 358, 359, 360, 362, 906, 907, 907, 908, 909, 917, 922, 930, 934, 937, 952, 952, 952, 953, 966, 968], "ζ = 1/2": [28, 28, 30, 30, 40, 40, 41, 41, 47, 47, 49, 49, 59, 59, 60, 60, 63, 63, 68, 68, 76, 76, 79, 79, 86, 86, 88, 88, 97, 97, 101, 101, 104, 104, 111, 111, 326, 326, 327, 327, 329, 329, 331, 331, 344, 344, 346, 346, 355, 355, 356, 356, 357, 357, 360, 360, 906, 906, 907, 907, 916, 916, 926, 926, 933, 933, 952, 952, 952, 952, 969, 969]}, "(0, 0, ζ)": {"ζ = 0": [0, 0, 0, 23, 25, 27, 28, 31, 35, 40, 44, 48, 48, 52, 53, 55, 59, 59, 63, 66, 68, 77, 78, 80, 80, 82, 87, 92, 93, 93, 94, 95, 101, 104, 106, 107, 326, 328, 328, 329, 330, 332, 332, 336, 340, 342, 349, 350, 351, 352, 357, 360, 360, 361, 361, 363, 907, 907, 908, 908, 910, 910, 923, 924, 938, 945, 952, 952, 953, 954, 961, 967], "ζ = 1/4*": [7, 9, 16, 20, 23, 26, 28, 32, 35, 42, 43, 48, 48, 50, 52, 53, 56, 62, 65, 69, 70, 73, 76, 79, 81, 84, 87, 90, 92, 93, 96, 96, 101, 104, 105, 106, 326, 328, 328, 329, 330, 332, 333, 336, 340, 342, 349, 349, 352, 353, 357, 359, 360, 361, 362, 363, 907, 907, 907, 908, 910, 910, 923, 924, 939, 944, 952, 952, 953, 954, 963, 967], "ζ = 1/2": [14, 14, 17, 17, 28, 28, 30, 30, 35, 35, 46, 46, 48, 48, 53, 53, 58, 58, 69, 69, 70, 70, 77, 77, 85, 85, 87, 87, 93, 93, 98, 98, 103, 103, 105, 105, 327, 327, 328, 328, 331, 331, 334, 334, 341, 341, 349, 349, 353, 353, 357, 357, 360, 360, 362, 362, 907, 907, 907, 907, 910, 910, 924, 924, 941, 941, 952, 952, 953, 953, 965, 965]}}, "density_of_states": {"bin_width_cm-1": 50, "percent_of_modes": [15, 30, 5, 0, 0, 0, 17, 11, 0, 0, 0, 0, 0, 0, 0, 0, 0, 0, 15, 7]}, "mean_frequency_cm-1": 336, "mean_frequency_by_element_cm-1": {"Cs": 56, "Tc": 288, "O": 417}, "debye_temperature_of_the_mean_frequency_K": 644, "widest_gap_cm-1": 542, "branch_groups": [{"branches": 36, "range_cm-1": [0, 111], "kinetic_energy_percent": {"O": 46, "Cs": 33, "Tc": 20}}, {"branches": 20, "range_cm-1": [325, 363], "kinetic_energy_percent": {"O": 89, "Tc": 11}}, {"branches": 16, "range_cm-1": [905, 969], "kinetic_energy_percent": {"O": 85, "Tc": 15}}], "zero_point_energy_meV_per_atom": 62.4, "vibrational_free_energy_meV_per_atom": {"50 K": 61, "100 K": 55, "200 K": 33, "298 K": 4, "600 K": -123, "1000 K": -346}, "vibrational_entropy_J_per_K_mol_atoms": {"50 K": 7.6, "100 K": 15.2, "200 K": 25.4, "298 K": 32.6, "600 K": 47.3, "1000 K": 59.3}, "isochoric_heat_capacity_J_per_K_mol_atoms": {"50 K": 9.2, "100 K": 12.7, "200 K": 16.8, "298 K": 19.2, "600 K": 22.7, "1000 K": 24.0}, "isochoric_specific_heat_at_298_K_J_per_g_K": 0.39, "mean_on_site_force_constant_N_per_m": {"Cs": 30, "Tc": 1148, "O": 276}, "rms_displacement_along_one_axis_at_298_K_Å": null, "rms_displacement_along_one_axis_at_0_K_Å": null, "rms_displacement_by_axis_at_298_K_Å": null}, "ground_state": {"method": "r²SCAN", "program": "dft", "energy_above_hull_meV_per_atom": 0, "magnetic_order": "none"}, "notes_on_the_results": {"notes": ["No mode is imaginary at the wavevectors that were calculated. Between them the interpolation dips to 10i cm⁻¹ in a few modes, which is probably its own error. Calculated directly at q = (1/5, 1/5, 0), where it gave 10i, the lowest mode is 13 cm⁻¹.", "The zone's boundary is listed only where a wave doubles the cell. The softest mode there has 45% of its kinetic energy on Cs, 33% on Tc and 22% on O, and moves the atoms mostly along b.", "The displacements are unsettled and may be far off, and the sums at 50 to 200 K are less sure than the rest, since they rest on the longest waves, which the interpolation makes too soft.", "A mode at Γ or on the zone's boundary is too soft, beside the calculation's noise, to be sure of its frequency or that it's real.", "The dispersion's lines are in the reciprocal axes of the conventional cell, and run from Γ up to the wave that doubles the primitive cell. A point with * is interpolated, which is least sure for the lowest branches, and can make a real mode imaginary. At ζ = 0 the longitudinal modes have their shift for that direction. Here the interpolation may well make the lowest modes too soft."]}, "run_times": {"this_property": ["r²SCAN single point, 2 runs (24 atoms): 31 s (32 k-points) and 33 s (30 k-points) on 4 vCPUs (AMD EPYC).", "r²SCAN single point, 111 runs: from 10 s (24 atoms, 32 k-points) to 81 s (120 atoms, 6 k-points) on 16 vCPUs, summing to 48 min.", "r²SCAN DFPT permittivity and Born charges with their ground state (24 atoms, 18 k-points, further k-points of its own for the field's response): 16 s on 16 vCPUs (AMD EPYC).", "phonopy, phonon spectrum and thermal properties from given force constants (24 atoms): 5 s on 4 vCPUs (AMD EPYC).", "phonopy, phonon density of states from given force constants (24 atoms): 3 s on 4 vCPUs (AMD EPYC).", "phonopy, phonon dispersion from given force constants (24 atoms): 3 s on 4 vCPUs (AMD EPYC).", "Together these used 13 vCPU-hours."]}}